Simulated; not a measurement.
{"property": "migration barrier of a dopant or an impurity", "host": "Al2O3", "host_structure": "θ-phase", "guest": "C", "defect": "interstitial C", "charge": -2, "unpaired_electrons": 0, "choice_of_charge": "A rough first look in r²SCAN tried the charges +4, +2, 0 and −2. This one was taken as the lowest of those over part of the gap. It needn't be the stable one at a given Fermi level.", "definition": "The highest point of the lowest path that was found on which the guest can travel without end in at least one direction, counted from the defect's lowest form (a form is a relaxed local minimum), at a fixed charge and spin. As for diffusion in equilibrium, the path needn't pass through that form, though a guest that starts there has to get out of it first. The guest may take a host atom's site while that atom stays beside it (within 3.3 Å for the lowest form, unless the path has a lower one, and about 4.7 Å on the way, or 0.3 Å more in the larger cell). It leaves out the energy to form the defect, and any trapping at others.", "method": "Plane-wave PAW DFT in our DFT code, on the host's r²SCAN lattice, with the supercell fixed and all atoms free. Forms were relaxed from many starts and joined by climbing-image elastic bands, in r²SCAN at 420 eV, in 100 sites with one mean-value k-point. The search then went on from its low forms and hops in 240 sites with the Γ point. In all it took 170 relaxations and 124 bands in r²SCAN. r²SCAN's barrier is from single points on the deciding structures, at 520 eV with one mean-value k-point. HSE06's adds to each of those the change from r²SCAN to HSE06 in the 100-site cell, where both relaxed the forms and the bands. HSE06 had no search of its own. The barrier has no spin polarisation. Single points at 420 eV, with the searches' k-points, then tested the lowest form and the highest saddle against r²SCAN's triplet and, if that lay under 2.5 eV above, against a start with opposite spins. Warnings about magnetism can come from those. A charged cell has a uniform background, and no correction, which would nearly cancel in a barrier. There is no zero-point, thermal, spin–orbit or added dispersion term.", "known_errors": "Against measured barriers of interstitials, r²SCAN missed 13 in covalent semiconductors, mostly silicon, by 0.11 eV on average (at worst 0.75 too low); 5 of H, Li and He in TiO₂, SnO₂ and In₂O₃ by 0.42 eV on average (at worst 1.15 too low); and 10 loosely measured ones, most in nitrides, by 0.43 eV on average (at worst 1.15 too low). HSE06 did about as well. None was of a halogen or in HfO₂, ZrO₂ or Al₂O₃, and a measured barrier can include trapping or be along a harder direction. The search can miss a lower form or path. A second one, with other random starts and twice the effort, moved 3 of 97 barriers by over 0.1 eV. VASP, on the same structures, came within 0.02 eV of 18 r²SCAN barriers of closed-shell defects in hosts with a gap, on average, and 0.11 at worst.", "migration_barrier_eV": {"r2SCAN": 1.29, "HSE06": 1.46}, "r2SCAN_barrier_is_for_travel": "along [0 1 0]", "directions": {"about": "These are r²SCAN's as relaxed, and those by extent count from form A. Directions and planes are in the conventional cell, and stand for their equivalents, which together may span more dimensions than one path does. All but the lowest had a lighter search, and so are upper bounds.", "r2SCAN_barriers_by_extent_of_travel_eV": {"along [0 1 0]": 1.29, "within the (0 0 1) plane": 3.53, "in all three dimensions": 3.55}}, "path": {"about": "Structures and energies here are r²SCAN's as relaxed, before the final single points, and energies count from form A. A letter stands for all of a form's copies by symmetry, and a hop may be taken either way. Up to five of the lowest forms are listed, with those on the path. Other atoms than those named may lie well off their sites.", "forms": {"A": {"r2SCAN_energy_eV": 0.0, "is": "C on a site of O, with a displaced O atom 1.5 Å from it. Nearest to the guest are 1 O at 1.46 Å and 3 Al at 1.87 to 1.95 Å."}, "B": {"r2SCAN_energy_eV": 1.05, "is": "C between the sites. Nearest to the guest are 1 O at 1.58 Å and 3 Al at 1.88 to 2.05 Å."}, "C": {"r2SCAN_energy_eV": 1.42, "is": "C 1.0 Å from a site of O. Nearest to the guest are 1 O at 1.56 Å and 3 Al at 1.91 to 2.06 Å."}, "D": {"r2SCAN_energy_eV": 1.5, "is": "C on a site of O, with a displaced O atom 1.5 Å from it. Nearest to the guest are 1 O at 1.51 Å and 4 Al at 1.89 to 1.99 Å."}, "E": {"r2SCAN_energy_eV": 1.63, "is": "C 0.5 Å from a site of O, with a displaced O atom 1.5 Å from it. Nearest to the guest are 1 O at 1.48 Å and 3 Al at 1.84 to 2.04 Å."}}, "hops": [{"hop": 1, "between": ["B", "B"], "largest_moves": "C by 1.6 Å", "r2SCAN_energies_along_it_eV": [1.05, 1.19, 1.29, 1.18, 1.05], "is_the_highest": true}], "a_sequence_of_hops_that_repeats": [1], "at_the_highest_saddle": "Nearest to the guest are 2 Al at 1.93 Å, 2 O at 1.97 Å and 2 Al at 2.26 Å.", "r2SCAN_top_of_the_lowest_path_found_that_passes_through_A_as_relaxed_eV": 1.96}, "r2SCAN_as_relaxed_by_sites_in_the_supercell_eV": {"100": 1.35, "240": 1.29, "100, for the larger cell's form and saddle": 1.35}, "structures": {"about": "The cells are the host's r²SCAN ones. The atoms are those within 4.5 Å of the guest, in Å from it, as r²SCAN relaxed them. The saddle needn't lie beside the lowest form.", "space_group": "C2/m (12)", "conventional_cell_ang": [[11.807, 0.0, 0.0], [0.0, 2.909, 0.0], [-1.365, 0.0, 5.451]], "supercell_ang": [[2.729, 8.728, -10.903], [2.729, -8.728, -10.903], [-13.171, 0.0, 5.451]], "lowest_form": ["C 0.00 0.00 0.00", "O -1.46 0.00 -0.08", "Al 0.59 0.00 1.77", "Al 0.47 -1.48 -1.17", "Al 0.48 1.48 -1.17", "O 0.65 0.00 -2.65", "O -1.36 -1.56 -1.92", "O -1.36 1.56 -1.92", "O 2.34 -1.47 -0.83", "O 2.34 1.47 -0.83", "Al -2.54 -1.35 -0.49", "Al -2.54 1.35 -0.50", "O 1.54 -1.48 2.08", "O 1.54 1.48 2.08", "O 0.15 2.99 -0.02", "O 0.15 -2.99 -0.02", "O -0.76 0.00 2.99", "O -2.44 -1.59 1.29", "O -2.45 1.59 1.29", "Al 3.24 0.00 -0.53", "Al 0.54 -2.88 1.68", "Al 0.54 2.88 1.68", "Al -1.16 0.00 -3.18", "Al -2.55 0.00 2.23", "O -3.68 0.00 -0.85", "O 3.65 0.00 1.18", "O 0.66 -2.95 -2.53", "O 0.66 2.95 -2.53", "O -0.73 -2.93 2.96", "O -0.73 2.93 2.96", "Al 1.96 0.00 -3.80", "Al 3.35 -1.46 2.32", "Al 3.35 1.46 2.32", "Al 3.26 -2.92 -0.52", "Al 3.26 2.92 -0.52", "Al -1.19 -2.90 -3.17", "Al -1.19 2.91 -3.17"], "highest_saddle": ["C 0.00 0.00 0.00", "Al 1.45 -0.67 1.09", "Al -1.45 0.67 -1.09", "O 1.61 -0.87 -0.73", "O -1.61 0.87 0.73", "Al 1.41 0.75 -1.60", "Al -1.41 -0.75 1.60", "O -0.29 0.77 -2.54", "O 0.29 -0.77 2.55", "O -1.27 -2.34 0.66", "O 1.27 2.34 -0.65", "Al -1.50 -2.10 -1.06", "Al 1.50 2.10 1.07", "O -2.54 -0.72 -1.43", "O 2.54 0.72 1.43", "O -0.27 -2.20 -2.38", "O 0.27 2.20 2.38", "Al 1.60 -2.25 -1.84", "Al -1.60 2.25 1.84", "O 2.47 -2.15 1.43", "O -2.47 2.15 -1.43", "O 1.69 -0.79 -3.20", "O -1.69 0.79 3.20", "O 3.34 0.79 -1.46", "O -3.34 -0.78 1.46", "Al -0.10 -0.70 -3.78", "Al 0.10 0.70 3.78", "O 1.24 -3.66 -0.61", "O -1.24 3.66 0.62", "Al 1.59 -3.62 1.11", "Al -1.59 3.62 -1.11", "O 1.68 2.26 -3.15", "O -1.69 -2.26 3.15", "Al -0.12 2.18 -3.77", "Al 0.12 -2.18 3.78", "Al -1.55 -3.69 1.79", "Al 1.55 3.69 -1.79", "O 3.45 -2.26 -1.52", "O -3.45 2.26 1.52", "O 0.31 -3.69 2.38", "O -0.31 3.69 -2.38", "Al 4.20 -0.72 -1.14", "Al -4.20 0.72 1.14"]}, "warnings_in_any_run_including_those_set_aside": {"cutoff_below_recommended": "The cutoff of 420 eV is below the recommended 500 eV.", "barrier_in_doubt": "The path is highest at an end point, so it has no barrier, to the accuracy of force_tolerance.", "neb_end_point": "The first end point is at least 0.220 eV higher than another geometry on the same side of the energy maximum, so the barrier from this end point is underestimated."}, "run_times": ["a first look at one charge, with several r²SCAN relaxations side by side, in our DFT code (101 atoms): 240 s on 16 vCPUs (AMD EPYC).", "a stretch of the search, which is many r²SCAN relaxations and elastic bands, in our DFT code, 3 runs (101 to 241 atoms): 3,130 to 6,515 s each on 16 vCPUs (AMD EPYC).", "r²SCAN single point, in our DFT code, 2 runs (101 atoms): 15 to 19 s each on 16 vCPUs (AMD EPYC).", "r²SCAN single point, at the higher cutoff and on the finer mesh, in our DFT code, 2 runs (241 atoms): 31 to 32 s each on 16 vCPUs (AMD EPYC).", "relaxations in r²SCAN and then in HSE06, in our DFT code (101 atoms): 62 s on 16 vCPUs (AMD EPYC).", "elastic bands in r²SCAN and then in HSE06, with their ends' relaxations, in our DFT code (101 atoms): 430 s on 16 vCPUs (AMD EPYC).", "HSE06 single point, in our DFT code (101 atoms): 35 s on 16 vCPUs (AMD EPYC).", "r²SCAN single points that test a closed shell against spin-polarised states, in our DFT code, 3 runs (101 to 241 atoms): 40 to 130 s each on 16 vCPUs (AMD EPYC)."]}